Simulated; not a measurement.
{"formula": "CaSiO3", "space_group": "P2_1/c", "property": "dielectric response", "method": {"name": "r²SCAN perturbation theory, at 0 K", "program": "dft", "known_error": "In our tests against measurements, in r²SCAN, electronic permittivities of main-group and closed-shell compounds were typically 4% too high (65 crystals), and static ones under 20 were 4% off (85, mostly measured at room temperature)."}, "notes": ["The indices and the reflectance, at normal incidence, hold well below the gap and above the vibrations, and the polarisability is by Clausius and Mossotti's relation. A single permittivity is a mean over directions, and the single index and the reflectance follow from the mean electronic permittivity. The principal indices are listed lowest first, and the birefringence is their spread.", "Tensors have x along a and y in the plane of a and b, and a Born tensor is that of the atom at its site's listed position, with a row for each direction of the field. An element's sites are numbered in the structure's order.", "The listed frequencies are harmonic, at Γ and transverse, with each degenerate set given once. Stability away from Γ wasn't calculated.", "The remaining notes are on the crystal's structure and ground state.", "The gap in r²SCAN is typically 20 to 30% too narrow, by our tests."], "values": {"static_permittivity": 7.01, "electronic_permittivity": 2.71, "ionic_permittivity": 4.3, "refractive_index": 1.65, "principal_refractive_indices": [1.636, 1.649, 1.651], "birefringence": 0.015, "reflectance_below_the_gap": 0.06, "electronic_polarisability_Å3_per_formula_unit": 5.73, "static_permittivity_tensor": [[6.86, 0, -0.08], [0, 7.28, 0], [-0.08, 0, 6.89]], "electronic_permittivity_tensor": [[2.69, 0, 0.02], [0, 2.72, 0], [0.02, 0, 2.71]], "born_charges_e": [{"site": "Ca1", "mean": 2.36, "tensor": [[2.38, 0.01, 0.01], [0.01, 2.37, 0.01], [0.02, 0.01, 2.34]]}, {"site": "Ca2", "mean": 2.37, "tensor": [[2.29, -0.12, 0.03], [-0.11, 2.51, -0.03], [0.01, 0.05, 2.31]]}, {"site": "Ca3", "mean": 2.35, "tensor": [[2.29, 0.13, 0.04], [0.11, 2.42, 0.02], [0.01, -0.06, 2.35]]}, {"site": "Si1", "mean": 3.12, "tensor": [[2.93, -0.18, 0.05], [-0.14, 3.2, 0.03], [-0.05, 0.07, 3.22]]}, {"site": "Si2", "mean": 3.14, "tensor": [[2.95, 0.18, 0.04], [0.14, 3.22, -0.03], [-0.04, -0.06, 3.24]]}, {"site": "Si3", "mean": 3.09, "tensor": [[3.22, 0.01, 0.04], [0.02, 3.06, 0.01], [0.29, 0.01, 3.01]]}, {"site": "O1", "mean": -1.84, "tensor": [[-2.1, 0.11, -0.32], [0.17, -1.66, 0.16], [-0.25, 0.11, -1.78]]}, {"site": "O2", "mean": -1.85, "tensor": [[-2.07, -0.11, -0.34], [-0.17, -1.68, -0.16], [-0.26, -0.11, -1.8]]}, {"site": "O3", "mean": -1.77, "tensor": [[-1.19, 0.02, -0.01], [0.01, -1.74, 0.16], [0, 0.15, -2.38]]}, {"site": "O4", "mean": -1.82, "tensor": [[-1.23, -0.01, 0.02], [-0.01, -1.81, -0.16], [0.03, -0.16, -2.43]]}, {"site": "O5", "mean": -1.85, "tensor": [[-1.16, 0, -0.07], [0, -3.0, 0], [-0.09, 0.01, -1.4]]}, {"site": "O6", "mean": -1.79, "tensor": [[-1.78, 0, -0.28], [0, -1.51, -0.02], [-0.41, -0.02, -2.06]]}, {"site": "O7", "mean": -1.83, "tensor": [[-2.43, 0.01, 0.03], [0.01, -1.58, 0.01], [0.09, 0.01, -1.49]]}, {"site": "O8", "mean": -1.85, "tensor": [[-2.06, -0.48, 0.39], [-0.56, -1.91, 0.7], [0.32, 0.56, -1.57]]}, {"site": "O9", "mean": -1.84, "tensor": [[-2.05, 0.48, 0.38], [0.56, -1.9, -0.69], [0.32, -0.55, -1.56]]}], "infrared_active_frequencies_cm-1": [83, 88, 102, 107, 120, 134, 137, 145, 152, 155, 158, 169, 174, 180, 187, 188, 206, 210, 216, 224, 230, 238, 247, 249, 254, 258, 265, 267, 275, 276, 282, 288, 289, 299, 304, 306, 315, 326, 329, 335, 337, 339, 344, 375, 391, 393, 397, 404, 405, 441, 444, 447, 456, 462, 465, 480, 484, 487, 503, 506, 507, 555, 565, 627, 637, 682, 687, 688, 707, 892, 893, 902, 907, 935, 935, 954, 961, 998, 1007, 1015, 1016, 1022, 1027, 1068, 1069, 1071, 1133], "permittivity_that_each_adds": [0.0, 0.01, 0.0, 0.01, 0.04, 0.1, 0.06, 0.31, 0.0, 0.05, 0.01, 0.0, 0.07, 0.0, 0.06, 0.0, 0.01, 0.1, 0.21, 0.02, 0.15, 0.4, 0.12, 0.0, 0.0, 0.06, 0.0, 0.05, 0.12, 0.08, 0.08, 0.1, 0.26, 0.13, 0.16, 0.0, 0.0, 0.01, 0.01, 0.0, 0.0, 0.0, 0.0, 0.0, 0.02, 0.07, 0.01, 0.03, 0.01, 0.11, 0.01, 0.27, 0.16, 0.02, 0.08, 0.01, 0.02, 0.0, 0.01, 0.0, 0.02, 0.03, 0.0, 0.0, 0.04, 0.01, 0.0, 0.0, 0.0, 0.1, 0.0, 0.04, 0.0, 0.1, 0.0, 0.1, 0.0, 0.0, 0.07, 0.03, 0.0, 0.0, 0.03, 0.02, 0.04, 0.01, 0.0], "other_optical_frequencies_cm-1": [53, 81, 88, 99, 107, 109, 111, 115, 121, 137, 153, 157, 160, 165, 167, 170, 173, 182, 192, 192, 197, 200, 213, 224, 231, 235, 242, 248, 255, 262, 269, 278, 279, 288, 293, 298, 302, 303, 311, 318, 321, 331, 334, 335, 339, 343, 387, 398, 401, 403, 411, 412, 439, 442, 452, 464, 465, 477, 482, 487, 492, 505, 507, 512, 575, 576, 632, 643, 682, 688, 688, 707, 890, 900, 901, 908, 935, 935, 968, 968, 998, 1009, 1011, 1016, 1024, 1030, 1042, 1068, 1070, 1071], "highest_polar_longitudinal_frequency_cm-1": 1135}, "measured": ["Measured: refractive index 1.63 (wollastonite, monoclinic, at 589 nm, mean index, natural mineral).", "Measured: size of the birefringence 0.015 (wollastonite, monoclinic, at 589 nm, mean value, natural mineral).", "Measured on CaSiO3 (wollastonite, P-1): static permittivity 6.", "Measured on CaSiO3 (wollastonite, P-1): static permittivity 6 (at 10 kHz).", "Measured on CaSiO3 (wollastonite, P-1): static permittivity 6.17 (293 K)."], "structure": {"cell": {"a": 7.075, "b": 7.32, "c": 15.417, "beta": 95.51}, "sites": [["Ca", "4e", 0.0289, 0.1246, 0.2527], ["Ca", "4e", 0.2601, 0.6266, 0.5998], ["Ca", "4e", 0.2632, 0.1218, 0.602], ["Si", "4e", 0.2306, 0.1584, 0.9075], ["Si", "4e", 0.2306, 0.5924, 0.9076], ["Si", "4e", 0.4434, 0.6238, 0.3015], ["O", "4e", 0.0346, 0.6392, 0.8494], ["O", "4e", 0.0358, 0.1124, 0.8479], ["O", "4e", 0.2337, 0.1223, 0.0092], ["O", "4e", 0.2369, 0.6278, 0.0099], ["O", "4e", 0.2725, 0.1242, 0.39], ["O", "4e", 0.2997, 0.6238, 0.2144], ["O", "4e", 0.3299, 0.1253, 0.201], ["O", "4e", 0.4063, 0.6967, 0.8644], ["O", "4e", 0.4076, 0.0556, 0.8642]], "relaxed_in": "r²SCAN", "starting_structure": "a measured one from the Crystallography Open Database"}, "ground_state": {"method": "r²SCAN", "program": "dft", "energy_above_hull_meV_per_atom": 0, "magnetic_order": "none"}, "notes_on_the_results": {"notes": ["Of the 4.30 that the ions add to the mean permittivity, 0.40 comes from the vibration at 238 cm⁻¹ (kinetic energy 48% O and 42% Ca). The lowest vibration that adds 0.1 or more is at 145 cm⁻¹ (68% O and 24% Ca), and adds 0.31. The polar vibrations' mean frequency, weighted by what each adds and taken over inverse squares, is 250 cm⁻¹. That leaves out those under 134 cm⁻¹, which together add only 0.06.", "The lowest optical vibration's kinetic energy is 43% Ca, 38% O and 20% Si, and the highest one's 57% O and 42% Si.", "The structure's symmetry forbids piezoelectricity."]}, "run_times": {"this_property": ["r²SCAN DFPT Γ-point phonons, permittivity and Born charges with their ground state (60 atoms, 18 k-points, further k-points of its own for the field's response): 5.3 min on 16 vCPUs (AMD EPYC)."]}}